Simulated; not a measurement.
{"formula": "SrSnOTe", "space_group": "Pnma", "property": "lattice thermal conductivity", "of": {"temperature_K": 300}, "method": {"name": "the phonons' Boltzmann equation with three-phonon, four-phonon and isotope scattering, and wave-like tunnelling between branches, on forces from r²SCAN+rVV10", "program": "The DFT code, phono3py 4.13 and FourPhonon 1.3, with our own scripts for the force constants", "known_error": "In our test of r²SCAN near 300 K on 44 crystals that are bonded in three dimensions, it lay typically 13% above single crystals' measured values and 50% above polycrystals', and one in ten was off by a factor of 2."}, "notes": ["The crystal is taken as perfectly ordered, and any mixing of its elements on one kind of site, as in a solid solution, would usually lower the conductivity, and greatly if their masses differ widely.", "The conductivity is a mean over directions, for the perfect lattice as it is at 0 K, whether or not that survives to this temperature.", "The force constants were fitted to the forces in 86 randomly displaced supercells, with Born charges found by perturbation theory with r²SCAN.", "The strongest bonds set the cubic forces' share, which says little of a loosely held atom.", "The carriers' medians are weighted by the heat that each mode carries, and that of the free path needn't be the product of the other two. These medians follow whichever modes still carry the heat, so more scattering can raise them.", "Branches are counted from the lowest at each wavevector.", "The phonons' mesh has 455 wavevectors, and a listed mode's share of the heat is that of all its equivalent wavevectors together. The modes nearest Γ also stand for the longer waves that the mesh misses, so their shares, and those of the lowest frequencies, depend on the mesh.", "Tunnelling between branches is in the conductivity, and is left out of the shares of the heat and of the medians.", "Wavevectors q are in the reciprocal axes of the conventional cell.", "The values leave out spin–orbit coupling.", "The remaining notes are on the crystal's structure and ground state.", "The gap in r²SCAN+rVV10 is typically 20 to 30% too narrow, by our tests."], "caution": "Some of these results are doubtful; see the notes after them.", "values": {"conductivity_W_per_m_K": 1.2, "conductivity_by_axis_W_per_m_K": {"a": 0.98, "b": 1.7, "c": 1.1}, "isotopically_pure_conductivity_W_per_m_K": 1.3, "conductivity_in_100_nm_grains_W_per_m_K": 1.0, "conductivity_by_axis_within_one_100_nm_grain_W_per_m_K": {"a": 0.83, "b": 1.4, "c": 0.84}, "frequency_below_which_heat_is_carried_in_100_nm_grains_cm-1": {"50%": 38, "90%": 141}, "percent_of_heat_by_the_lowest_three_branches_in_100_nm_grains": 55, "lattice_thermal_diffusivity_mm2_per_s": 0.84, "isochoric_heat_capacity_MJ_per_m3_K": 1.48, "heat_carriers": {"median_free_path_nm": 12, "median_speed_km_per_s": 1.8, "median_lifetime_ps": 6.7, "percent_of_heat_capacity_that_carries_half_the_heat": 1.3}, "frequency_below_which_heat_is_carried_cm-1": {"50%": 30, "90%": 120}, "percent_of_heat_by_frequency_cm-1": {"0 to 50": 71, "50 to 100": 16, "100 to 150": 6, "150 to 200": 1, "200 to 250": 0, "250 to 300": 0, "300 to 350": 2, "over 350": 4}, "percent_of_heat_by_branch": {"1": 25, "2": 21, "3": 18, "4": 3, "5": 4, "6": 2, "7 to 48": 28}, "modes_that_carry_the_most_heat": [{"branch": 3, "at": "q = (0, 1/13, 0)", "equivalent_wavevectors": 2, "frequency_cm-1": 21, "speed_km_per_s": 3.5, "lifetime_ps": 32, "percent_of_heat": 3.1}, {"branch": 3, "at": "q = (0, 0, 1/5)", "equivalent_wavevectors": 2, "frequency_cm-1": 21, "speed_km_per_s": 3.4, "lifetime_ps": 32, "percent_of_heat": 2.8}, {"branch": 1, "at": "q = (0, 1/13, 1/5)", "equivalent_wavevectors": 4, "frequency_cm-1": 18, "speed_km_per_s": 2.0, "lifetime_ps": 41, "percent_of_heat": 2.3}, {"branch": 1, "at": "q = (0, 1/13, 0)", "equivalent_wavevectors": 2, "frequency_cm-1": 13, "speed_km_per_s": 2.2, "lifetime_ps": 54, "percent_of_heat": 2.1}, {"branch": 1, "at": "q = (1/7, 0, 0)", "equivalent_wavevectors": 2, "frequency_cm-1": 12, "speed_km_per_s": 2.2, "lifetime_ps": 58, "percent_of_heat": 1.9}, {"branch": 3, "at": "q = (1/7, 0, 1/5)", "equivalent_wavevectors": 4, "frequency_cm-1": 27, "speed_km_per_s": 3.0, "lifetime_ps": 17, "percent_of_heat": 1.9}, {"branch": 1, "at": "q = (0, 0, 1/5)", "equivalent_wavevectors": 2, "frequency_cm-1": 13, "speed_km_per_s": 2.1, "lifetime_ps": 57, "percent_of_heat": 1.9}, {"branch": 2, "at": "q = (1/7, 1/13, 1/5)", "equivalent_wavevectors": 8, "frequency_cm-1": 21, "speed_km_per_s": 2.0, "lifetime_ps": 21, "percent_of_heat": 1.9}], "heat_capacity_weighted_anharmonic_linewidth_percent_of_frequency": 2.9, "cubic_forces_at_classical_thermal_displacements_percent_of_harmonic": 20, "four_phonon_percent_of_heat_carrying_phonons_scattering": 13, "tunnelling_percent_of_conductivity": 12}, "structure": {"cell": {"a": 8.511, "b": 4.299, "c": 11.291}, "sites": [["Sr", "4c", 0.1631, 0.25, 0.0574], ["Sn", "4c", 0.0646, 0.25, 0.7301], ["O", "4c", 0.4727, 0.25, 0.6046], ["Te", "4c", 0.1603, 0.25, 0.3573]], "relaxed_in": "r²SCAN+rVV10", "starting_structure": "a calculated one from the Open Quantum Materials Database"}, "ground_state": {"method": "r²SCAN+rVV10", "program": "dft", "energy_above_hull_meV_per_atom": 57, "magnetic_order": "none"}, "notes_on_the_results": {"notes": ["The conductivity would be 24% higher without four-phonon scattering, and 2% lower in the relaxation-time approximation.", "Our own correction for the longest sound waves, which phono3py's mesh samples poorly, gives 11% of the conductivity.", "The grains' walls are taken to scatter every phonon. The conductivity in grains includes 0.16 W/(m K) of tunnelling, which was calculated again with the walls' scattering added to the modes' widths. The values by axis within one grain include tunnelling.", "Tunnelling isn't calculated again for the mean values without four-phonon scattering and with one isotope of each element, but is held at 0.15 W/(m K).", "By the fitted force constants, the lowest optical mode at Γ is 38 cm⁻¹, moving the atoms mostly along a, with 69% of its kinetic energy on Te and 29% on Sn; and the lowest mode of the waves that double the cell, at q = (0, 1/2, 1/2), is 8 cm⁻¹, with 84% of its kinetic energy on Te and 10% on Sn. Under 40 cm⁻¹ the fit can be off by tens of cm⁻¹, and can hide a weak instability. A mode can be low because its atoms are heavy, so these shares needn't show which atom is held most loosely.", "In its harmonic spectrum, by frozen waves, a mode at Γ or on the zone's boundary is too soft, beside the calculation's noise, to be sure of its frequency or that it's real.", "The remaining notes are on the crystal's structure and ground state.", "The crystal's relaxation moved far from the starting structure."]}, "run_times": {"this_property": ["Drawing of randomly displaced supercells: 2 s on 4 vCPUs (AMD EPYC).", "r²SCAN+rVV10 single point, 90 runs: from 13 s (48 atoms, 12 k-points) to 63 s (80 atoms, 12 k-points) on 16 vCPUs (AMD EPYC), summing to 35 min.", "r²SCAN DFPT permittivity and Born charges with their ground state (16 atoms, 60 k-points, 240-point k-mesh for the density and further k-points of its own for the field's response): 2.4 min on 16 vCPUs (AMD EPYC).", "phono3py and FourPhonon, phonon Boltzmann transport with three-phonon scattering and randomly sampled four-phonon processes, after a fit of force constants to given forces (16 atoms, 455 three-phonon q-points): 2.7 min on 16 vCPUs (AMD EPYC).", "Together these used 11 vCPU-hours."]}}